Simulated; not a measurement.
{"formula": "ThI3Cl", "space_group": "C2/m", "property": "band gap", "method": {"name": "HSE06, without phonons or spin–orbit coupling, but for the values that name the coupling", "program": "dft", "known_error": "In our tests on 150 semiconductors to which it gave 1 to 4 eV, HSE06 missed the measured gap by 0.3 eV on average, and was up to about 1 eV too narrow in ionic ones."}, "notes": ["HSE06's band edges were sought on its k-mesh, at points where the ground state's bands lie at or near their edges, and where its own levels pointed to a narrower gap. So a place that symmetry doesn't fix is usually taken from those bands, and is only rough.", "The change that spin–orbit coupling makes to the gap is from HSE06 made self-consistent with it.", "In our tests on 16 gaps under 4 eV, HSE06 with the coupling was 0.2 eV narrower than measured on average, and it can be 1 eV narrower in an ionic crystal.", "Coordinates of k are in the reciprocal axes of the conventional cell."], "values": {"band_gap_eV": 3.41, "gap_type": "indirect", "valence_top_at": "near k = (0.17, 0, 0.14)", "conduction_bottom_at": "near k = (0.85, 0, 0.37)", "least_direct_gap_eV": 3.53, "least_direct_gap_at": "near k = (0.56, 0, 0.34)", "band_gap_with_spin_orbit_eV": 3.32, "least_direct_gap_with_spin_orbit_eV": 3.44}, "structure": {"cell": {"a": 11.418, "b": 9.696, "c": 7.701, "beta": 99.55}, "sites": [["Th", "4i", 0.1874, 0, 0.4428], ["I", "4i", 0.3069, 0, 0.1312], ["I", "8j", 0.1216, 0.3088, 0.3247], ["Cl", "4i", 0.0565, 0, 0.7176]], "relaxed_in": "r²SCAN+rVV10", "starting_structure": "a calculated one, made by putting other elements into a structure from the Materials Project or the Crystallography Open Database and relaxing it with the learned potential PET-OMat"}, "ground_state": {"method": "r²SCAN+rVV10", "program": "dft", "energy_above_hull_meV_per_atom": 59, "band_gap_eV": 2.68, "band_gap_with_spin_orbit_eV": 2.57, "magnetic_order": "none"}, "notes_on_the_results": {"notes": ["The remaining notes are on the crystal's structure and ground state.", "The crystal lies 59 meV per atom above another structure of this formula, one from our own calculations in space group P2_1/c."]}, "run_times": {"this_property": ["HSE06 single point with band energies, 2 runs (10 atoms): 13 s (12 k-points, bands at 5 k-points) and 34 s (3×3×3 k-mesh, bands at 10 k-points) on 16 vCPUs (AMD EPYC).", "HSE06+SOC single point with band energies (10 atoms, 12 k-points, bands at 5 k-points): 2.3 min on 32 vCPUs (Intel Xeon).", "Together these used 85 vCPU-minutes."]}}